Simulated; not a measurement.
{"formula": "Sr2Cu4Ga3Al", "space_group": "P-4m2", "property": "plasma frequency and Fermi velocity", "method": {"name": "r²SCAN", "program": "The DFT code and BoltzTraP2 26.3.1", "known_error": "In our tests on 28 metals, its plasma frequencies missed the measured ones by 13% in the median and were mostly too high, most of all in the magnets Fe and FeSn, at 1.7 and 2.6 times the measured."}, "notes": ["BoltzTraP2 interpolated the bands from 680 irreducible k-points. The sums over the Fermi surface are at 300 K, without spin–orbit coupling. The plasma frequency is Drude's, unscreened. All electrons are taken to have one mean free path λ, which isn't calculated. Correlations that make electrons heavier are left out."], "values": {"plasma_frequency_eV": 5.21, "rms_fermi_velocity_1e5_m_per_s": 6.66, "resistivity_times_mean_free_path_1e-16_ohm_m2": 12.6, "lowest_plasma_frequency_eV": 3.89, "highest_plasma_frequency_eV": 5.76, "resistivity_times_mean_free_path_along_best_axis_1e-16_ohm_m2": 10.1, "resistivity_times_mean_free_path_along_worst_axis_1e-16_ohm_m2": 24.6}, "structure": {"cell": {"a": 4.268, "c": 10.324}, "sites": [["Sr", "2g", 0, 0.5, 0.2456], ["Cu", "1a", 0, 0, 0], ["Cu", "1b", 0.5, 0.5, 0], ["Cu", "2g", 0, 0.5, 0.6305], ["Ga", "1c", 0.5, 0.5, 0.5], ["Ga", "2g", 0, 0.5, 0.8817], ["Al", "1d", 0, 0, 0.5]], "relaxed_in": "r²SCAN", "starting_structure": "a calculated one from the Alexandria database"}, "ground_state": {"method": "r²SCAN", "program": "dft", "energy_above_hull_meV_per_atom": 71, "magnetic_order": "none"}, "notes_on_the_results": {"notes": ["The plasma frequency is 5.76 eV in the ab plane and 3.89 along c, with a root mean square of 5.21. On their own k-mesh, these sums have 0.44 states per eV and atom at the Fermi level.", "The resistivity times λ is 10.1 × 10⁻¹⁶ Ω m² in the ab plane and 24.6 along c, with a harmonic mean of 12.6."]}, "run_times": {"this_property": ["r²SCAN single point with band energies (10 atoms, 256 k-points, bands at 50 k-points): 44 s on 4 vCPUs (Intel Xeon).", "r²SCAN single point with band energies, 6 runs (10 atoms, 256 k-points): from 33 s (bands at 276 k-points) to 91 s (bands at 320 k-points) on 16 vCPUs (Intel Xeon), summing to 5.4 min.", "BoltzTraP2, band interpolation and Boltzmann transport, 4 runs (10 atoms, 8 bands): from 7 s (50 irreducible k-points) to 10 s (680 irreducible k-points) on 4 vCPUs (Intel Xeon), summing to 32 s.", "Together these used 92 vCPU-minutes."]}}